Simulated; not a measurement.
{"series": "Capture at the levels of Al_Ga–F_N in wurtzite GaN", "what_changes": "the charge", "about": "These values are gathered from the members' own records, and the series may have further members that aren't given here. A pair of members is compared in the methods that have both. The methods disagree on it if two put it in opposite orders, each by more than any stated margin, and it's otherwise too close to tell if one is within that margin. Signs are counted likewise. A percentage is null where the mean size is within the margin. Agreement between methods doesn't show that they're right.", "quantities": [{"quantity": "the level above the valence band, in eV", "methods_and_checks": ["DFT, in supercells of 120 to 224 sites, with the screened hybrid HSE06, r²SCAN with 1/ε∞ of exact exchange (DD-r²SCAN), the middle-range hybrid HISS and plain r²SCAN. Each has its own band edges and its own curves, along the line between the two charges' minima. A small v is a vacancy. HSE06's levels passed their lab check, missing 55 measured ones, mostly in Si, Ge and GaN, by 0.13 eV on average (10% of the gap), while HISS's and r²SCAN's failed it. HSE06's differences within a host missed by 0.14 eV, nearly their own mean size, its only three in oxides were about 0.4 eV too shallow, and no gate oxide or silicon nitride was checked."], "members": [{"member": "(+2/+1)", "note": "+1 is never the stable charge. Its own record has further notes.", "HSE06": 2.75, "DD-r²SCAN": 2.96, "HISS": 3.24, "r²SCAN": 2.15}, {"member": "(+1/0)", "note": "+1 is never the stable charge.", "HSE06": 2.35, "DD-r²SCAN": 2.61, "HISS": 2.82, "r²SCAN": 1.78}], "agreement": {"margin": 0.03, "all methods": {"on_each_member's_sign": {"disagree": 0}, "on_each_pair's_order": {"disagree": 0}}, "DD-r²SCAN against HSE06": {"on_each_member's_sign": {"disagree": 0}, "on_each_pair's_order": {"disagree": 0}, "mean_difference": 0.235, "mean_absolute_difference_as_percent_of_the_mean_size": 9.2, "mean_absolute_difference_in_changes_between_members_as_percent_of_their_mean_size": 12.5}, "HISS against HSE06": {"on_each_member's_sign": {"disagree": 0}, "on_each_pair's_order": {"disagree": 0}, "mean_difference": 0.48, "mean_absolute_difference_as_percent_of_the_mean_size": 18.8, "mean_absolute_difference_in_changes_between_members_as_percent_of_their_mean_size": 5.0}, "r²SCAN against HSE06": {"on_each_member's_sign": {"disagree": 0}, "on_each_pair's_order": {"disagree": 0}, "mean_difference": -0.585, "mean_absolute_difference_as_percent_of_the_mean_size": 22.9, "mean_absolute_difference_in_changes_between_members_as_percent_of_their_mean_size": 7.5}}}, {"quantity": "the mean of the two charges' relaxation energies, in eV", "methods_and_checks": ["DFT, in supercells of 120 to 224 sites, with the screened hybrid HSE06, r²SCAN with 1/ε∞ of exact exchange (DD-r²SCAN), the middle-range hybrid HISS and plain r²SCAN. Each has its own band edges and its own curves, along the line between the two charges' minima. A small v is a vacancy. These missed their lab check: 20 in HSE06, mostly in GaN, were too large by 0.17 eV on average (53% of their mean), as an offset and not a factor, though changes within a host were good to 28%."], "members": [{"member": "(+2/+1)", "note": "+1 is never the stable charge. Its own record has further notes. HSE06's, DD-r²SCAN's, HISS's and r²SCAN's rest on an extended curve."}, {"member": "(+1/0)", "note": "+1 is never the stable charge.", "HSE06": 1.07, "DD-r²SCAN": 1.12, "HISS": 1.23}]}, {"quantity": "the classical barrier to capturing an electron, in eV, where the level is in the gap and the curves give one under 2.5", "methods_and_checks": ["DFT, in supercells of 120 to 224 sites, with the screened hybrid HSE06, r²SCAN with 1/ε∞ of exact exchange (DD-r²SCAN), the middle-range hybrid HISS and plain r²SCAN. Each has its own band edges and its own curves, along the line between the two charges' minima. A small v is a vacancy. These missed their lab check: half of 16 in HSE06 were 0.12 to 2.3 eV where the measured activation energy is under 0.09, so a high one doesn't show that the real capture is slow."], "members": [{"member": "(+2/+1)", "note": "+1 is never the stable charge. Its own record has further notes. HSE06's, DD-r²SCAN's, HISS's and r²SCAN's rest on an extended curve.", "HSE06": 0.04, "DD-r²SCAN": 0.02, "HISS": 0.02}, {"member": "(+1/0)", "note": "+1 is never the stable charge. DD-r²SCAN's rests on an extended curve.", "HSE06": 0.01, "DD-r²SCAN": 0.0, "HISS": 0.0, "r²SCAN": 0.04}]}, {"quantity": "the classical barrier to capturing a hole, in eV, where the level is in the gap and the curves give one under 2.5", "methods_and_checks": ["DFT, in supercells of 120 to 224 sites, with the screened hybrid HSE06, r²SCAN with 1/ε∞ of exact exchange (DD-r²SCAN), the middle-range hybrid HISS and plain r²SCAN. Each has its own band edges and its own curves, along the line between the two charges' minima. A small v is a vacancy. These missed their lab check: half of 16 in HSE06 were 0.12 to 2.3 eV where the measured activation energy is under 0.09, so a high one doesn't show that the real capture is slow."], "members": [{"member": "(+2/+1)", "note": "+1 is never the stable charge. Its own record has further notes."}, {"member": "(+1/0)", "note": "+1 is never the stable charge."}]}]}